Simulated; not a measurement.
{"formula": "ZnSnSb2", "space_group": "I-42d", "property": "band gap under pressure", "method": {"name": "r²SCAN+rVV10, from cells of slightly less and more volume with the shape and atoms relaxed, at 0 K", "program": "dft", "known_error": "In our tests of r²SCAN on nine mostly stiff crystals without moments, the gap's dE/d ln V was on average 1.0 eV from the measured one and its dE/dP 7 meV per GPa, though a soft crystal's error per GPa can be many times that."}, "notes": ["The remaining notes are on the crystal's structure and ground state.", "With spin–orbit coupling a gap in r²SCAN+rVV10 is usually too narrow, so it needn't be nearer the real one than the gap without."], "caution": "Some of these results are doubtful; see the notes after them.", "values": {"gap_slope_with_pressure_meV_per_GPa": 101, "gap_slope_with_log_volume_eV": -5.06, "least_direct_gap_slope_with_log_volume_eV": -5.06, "hydrostatic_bulk_modulus_GPa": 50.2}, "structure": {"cell": {"a": 6.28, "c": 12.601}, "sites": [["Zn", "4a", 0, 0, 0], ["Sn", "4b", 0, 0, 0.5], ["Sb", "8d", 0.2233, 0.25, 0.125]], "relaxed_in": "r²SCAN+rVV10", "starting_structure": "a calculated one from the Materials Project"}, "measured": ["The measured bulk modulus is 52.6 GPa, corrected for porosity, at room temperature, from the speeds of sound, on a sintered polycrystal of 85% density (Nomura et al., ACS Applied Materials & Interfaces, 2018).", "Crystals usually soften as they warm, so a modulus that is measured at room temperature tends to lie below the true one at 0 K."], "ground_state": {"method": "r²SCAN+rVV10", "program": "dft", "energy_above_hull_meV_per_atom": 0, "band_gap_eV": 0.25, "band_gap_with_spin_orbit_eV": 0.0, "magnetic_order": "none"}, "notes_on_the_results": {"notes": ["With 1% less and more volume (steps of 0.01 in ln V), and the shape and atoms relaxed, the pressure changes by +0.51 and −0.49 GPa, which is a bulk modulus of 50.2 GPa. Each 1% of volume changes a by 0.34% and c by 0.32%.", "The r²SCAN+rVV10 gap changes by +51 meV when squeezed and by −50 meV when stretched, so dE/d ln V is −5.06 eV and dE/dP is 100.9 meV per GPa.", "The gap stays direct, so the least direct gap has nearly the same slope.", "Spin–orbit coupling closes the gap in r²SCAN+rVV10, so these values, which leave it out, may be far off.", "The remaining notes are on the crystal's structure and ground state.", "In r²SCAN+rVV10, a gap as narrow as this crystal's is often half the real one, or less."]}, "run_times": {"this_property": ["r²SCAN+rVV10 relaxation in a fixed cell, 5 runs (8 atoms, 147 k-points): from 11 s (1 step) to 36 s (3 steps) on 16 vCPUs (AMD EPYC), summing to 98 s.", "r²SCAN+rVV10 single point with band energies, 3 runs (8 atoms, 5×5×5 k-mesh, bands at 61 k-points): 25 to 27 s each on 4 vCPUs (AMD EPYC), summing to 79 s.", "Together these used 31 vCPU-minutes."]}}